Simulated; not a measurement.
{"formula": "LiBaPt2Sn2", "space_group": "P-3m1", "property": "relaxed structure and formation energy", "method": {"name": "r²SCAN", "program": "our DFT code", "known_error": "On alloys and other crystals with few anions or none in our tests, it missed measured formation enthalpies by 0.05 eV per atom and volumes by 1.5% on average. Its competing phases and elements may have used any of our builds. Put on one zero, their energies agreed within 0.13 meV per atom in nine of ten, but about one magnetic run in fifty ended in another state."}, "notes": ["A learned potential took the relaxation's first steps, and DFT finished it. No distortion of lower symmetry was looked for, except any that an order of spins or orbitals brings, so the crystal may be unstable against one.", "The values with spin–orbit coupling rest on a further run, with no atom moved. All the others leave it out. In our tests on six compounds, our DFT code and VASP differed by 0.01 eV per atom on average in the coupling's effect on the formation energy.", "The hull is built from a list of measured and predicted phases of these elements, in the same method. Most of those were relaxed by a learned potential and then loosely by DFT, which in a few left the potential's cell as it was.", "In our tests the cohesive energies of 22 transition metals missed by 0.4 eV per atom on average, and a compound carries its elements' errors in proportion.", "The states at the Fermi level are averaged over about 0.1 eV.", "The formation energy is relative to bcc Li, bcc Ba, fcc Pt and grey Sn.", "Our list of phases has no other structure of this formula, so none was compared.", "r²SCAN puts grey tin, the reference for Sn, about 0.1 eV per atom too far below white tin, the metal (against the real difference in Mehl et al., arXiv:2010.07168). So a metal's formation energy can be about 0.1 eV too high for each Sn atom, as our fit to measured intermetallics also finds, with a wide scatter. That changes its energy above the hull only where elemental Sn is a competing phase."], "structure": {"cell": {"a": 4.607, "c": 7.773}, "sites": [["Li", "1a", 0, 0, 0], ["Ba", "1b", 0, 0, 0.5], ["Pt", "2d", "1/3", "2/3", 0.1801], ["Sn", "2d", "1/3", "2/3", 0.8281]], "relaxed_in": "r²SCAN", "before_relaxation": {"source": "a calculated one from the Alexandria database", "space_group": "P-3m1", "cell": {"a": 4.657, "c": 7.733}, "sites": [["Li", "1a", 0, 0, 0], ["Ba", "1b", 0, 0, 0.5], ["Pt", "2d", "1/3", "2/3", 0.1826], ["Sn", "2d", "1/3", "2/3", 0.827]]}}, "values": {"formation_energy_eV_per_atom": -0.825, "energy_above_hull_meV_per_atom": 7, "cohesive_energy_eV_per_atom": 4.41, "band_gap_eV": 0.0, "states_at_fermi_level_per_eV_per_atom": 0.52, "unenhanced_sommerfeld_coefficient_mJ_per_K2_per_mol_of_atoms": 1.23, "density_g_per_cm3": 8.97, "volume_Å3_per_atom": 23.81, "magnetic_order": "none", "formation_energy_with_spin_orbit_eV_per_atom": -0.799, "band_gap_with_spin_orbit_eV": 0.0, "states_at_fermi_level_with_spin_orbit_per_eV_per_atom": 0.52, "dimensions_of_bonding": 3, "is_polar": false, "nearest_neighbours_Å": {"Pt–Sn": 2.66, "Li–Sn": 2.98, "Ba–Pt": 3.64}, "neighbours": {"Li": "6 Sn at 2.98 Å, 6 Pt at 3.01 Å and 2 Ba at 3.89 Å", "Ba": "6 Pt at 3.64 Å, 6 Sn at 3.68 Å and 2 Li at 3.89 Å", "Pt": "4 Sn (3 at 2.66 and 1 at 2.74 Å), 3 Li at 3.01 Å and 3 Ba at 3.64 Å", "Sn": "4 Pt (3 at 2.66 and 1 at 2.74 Å), 3 Li at 2.98 Å and 3 Ba at 3.68 Å"}, "shortest_distances_of_other_pairs_Å": {"Sn–Sn": 3.77, "Pt–Pt": 3.86}, "lowest_mixture_of_other_formulas": [{"formula": "BaPt2Sn2", "space_group": "P2_1/m", "share_of_atoms": 0.417, "formation_energy_eV_per_atom": -0.869, "structure_is_from": "OQMD"}, {"formula": "Li2PtSn", "space_group": "F-43m", "share_of_atoms": 0.333, "formation_energy_eV_per_atom": -0.686, "structure_is_from": "the Materials Project"}, {"formula": "BaPtSn", "space_group": "P2_13", "share_of_atoms": 0.25, "formation_energy_eV_per_atom": -0.963, "structure_is_by_analogy": true}], "energy_above_that_mixture_meV_per_atom": 7}, "notes_on_the_results": {"notes": ["The relaxed crystal is itself among the listed phases, one from Alexandria.", "No lower state came from starting with parallel or opposed spins."]}, "run_times": {"relaxation_and_ground_state": ["The learned potential PET-MAD, first guess at the structure, which DFT may not use (6 atoms): 15 s on 4 vCPUs (Intel Xeon).", "Our DFT code, r²SCAN single point, 9 runs: from 11 s (6 atoms, 288 k-points, light settings) to 29 s (12 atoms, 144 k-points, spin-polarised, light settings) on 4 vCPUs (Intel Xeon), summing to 3.0 min.", "Our DFT code, r²SCAN single point, 2 runs (12 atoms, 144 k-points, spin-polarised, light settings): 15 to 18 s each on 16 vCPUs (Intel Xeon).", "Our DFT code, r²SCAN relaxation (6 atoms, 320 k-points, 4 steps): 25 s on 4 vCPUs (Intel Xeon).", "Our DFT code, r²SCAN relaxation (6 atoms, 847 k-points, 5 steps): 16 s on 16 vCPUs (Intel Xeon).", "Our DFT code, r²SCAN single point with band energies (6 atoms, 375 k-points, bands at 207 k-points): 18 s on 4 vCPUs (Intel Xeon).", "Our DFT code, r²SCAN single point with density of states (6 atoms, 196 k-points, 1,568-point k-mesh for the density of states): 12 s on 4 vCPUs (Intel Xeon).", "Our DFT code, r²SCAN+SOC single point with density of states (6 atoms, 196 k-points, 1,568-point k-mesh for the density of states): 16 s on 16 vCPUs (Intel Xeon).", "Together these used 34 vCPU-minutes."]}}